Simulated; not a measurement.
{"formula": "Ta3VO8", "space_group": "Cm", "property": "surface energy and work function", "of": {"face": "(0 0 1)", "terminations": ["2 O, with TaVO at 0.43 Å beneath it as cut", "O, with O at 0.15 Å and TaO at 0.36 Å beneath it as cut"]}, "method": {"name": "r²SCAN on a slab", "program": "dft", "known_error": "In our r²SCAN tests on four faces of Fe and Ni, work functions were 0.25 to 1.0 eV too low, and Fe's mean surface energy matched measurement; other magnets' are untested."}, "notes": ["The slab was started in the crystal's magnetic order, and no other was tried at the face.", "The surface stress is rough: in our test on one face of a metal, it went from 0.8 to 1.9 N/m with the mesh and the thickness.", "The moments are sizes, for each element's outermost atoms, however deep those lie. Each is within a sphere whose radius is about 0.4 of its atom's shortest bond, so a change in that bond at the face changes the value by that alone.", "The cut breaks 12.2 Ta–O (2.13 to 2.22 Å) and 4.1 V–O (2.24 Å) bonds per nm², for the two new faces together.", "The slab's two sides differ, so its energy and stress are their means, and any pair of numbers is in the order of the terminations.", "The slab's atoms weren't shaken in DFT, so any distortion that orders the orbitals at the face may have been missed. In our tests with a U on six faces whose ions have a choice of orbitals, shaking lowered two surface energies, by 12 and 23%.", "The slab is bare and stoichiometric. A learned potential (PET-OMat) chose its cut and starting positions, from which r²SCAN relaxed it, with its middle held. A reconstruction may have been missed, and no other thickness was tried.", "The values leave out spin–orbit coupling.", "The remaining notes are on the crystal's structure and ground state.", "Without a U, r²SCAN can turn an insulating oxide or halide with moments into a metal.", "r²SCAN can give a metal moments that are too large, or that the real one lacks, and can choose the wrong order."], "caution": "Some of these results are doubtful; see the notes after them.", "structure": {"cell": {"a": 12.297, "b": 4.014, "c": 6.646, "beta": 106.86}, "sites": [["Ta", "2a", 0, 0, 0], ["Ta", "2a", 0.1093, 0, 0.5957], ["Ta", "2a", 0.3206, 0, 0.0241], ["V", "2a", 0.4201, 0, 0.611], ["O", "2a", 0.0669, 0, 0.2932], ["O", "2a", 0.1514, 0, 0.9377], ["O", "2a", 0.2681, 0, 0.675], ["O", "2a", 0.3587, 0, 0.3055], ["O", "2a", 0.484, 0, 0.9621], ["O", "2a", 0.5902, 0, 0.6019], ["O", "2a", 0.8284, 0, 0.9875], ["O", "2a", 0.9554, 0, 0.6656]], "relaxed_in": "r²SCAN", "starting_structure": "a calculated one from the Alexandria database", "slab": {"atoms": 48, "thickness_A": 12.7, "surface_cell": {"a": 6.47, "b": 8.03, "gamma": 71.9}}}, "values": {"mean_surface_energy_J_per_m2": 0.95, "work_function_eV": [3.73, 2.18], "mean_tensile_surface_stress_averaged_over_directions_N_per_m": 4.0, "outer_atoms_move_out_from_slab_middle_A": [{"O": {"least": -0.01, "greatest": 0.14}}, {"O": 0.08}], "moment_within_spheres_of_topmost_atoms_μB": [{"V": {"least": 1.44, "greatest": 2.05}}, {"V": 1.97}], "their_moment_within_spheres_in_the_crystal_μB": [{"V": 1.86}, {"V": 1.86}]}, "ground_state": {"method": "r²SCAN", "program": "dft", "energy_above_hull_meV_per_atom": 92, "magnetic_order": "antiferromagnetic"}, "notes_on_the_results": {"notes": ["Relaxed in a learned potential, the crystal itself gains a little by distorting, which may have lowered this surface energy by up to 0.06 J/m².", "In r²SCAN+U (U = 1 eV on V) the crystal is a metal. Here it's relaxed and cut without the U, which our slabs keep only for closed shells, or for magnets with a clear gap. The slab's d or f electrons may still have settled in other orbitals than the crystal's, which isn't checked directly."]}, "run_times": {"this_property": ["The learned potential PET-OMat, first guess at the structure, which DFT may not use (24 atoms): 13 s on 4 vCPUs (AMD EPYC).", "The learned potential PET-OMat, screening and relaxations of candidate slabs, 6 runs: from 8 s (at most 96 atoms) to 8.4 min (at most 96 atoms, 12 faces) on 16 vCPUs (AMD EPYC), summing to 21 min.", "r²SCAN relaxation in a fixed cell, 2 runs (48 atoms, spin-polarised, cell with vacuum, 8 steps): 4.3 min (30 k-points) and 5.5 min (25 k-points) on 16 vCPUs (AMD EPYC).", "r²SCAN relaxation in a fixed cell, 2 runs (144 atoms, 12 k-points, spin-polarised, cell with vacuum): 12 min (9 steps) and 21 min (12 steps) on 32 vCPUs (AMD EPYC).", "r²SCAN single point, 5 runs (spin-polarised): from 2.5 min (24 atoms, 693 k-points) to 10 min (48 atoms, 49 k-points, cell with vacuum) on 16 vCPUs (AMD EPYC), summing to 24 min.", "r²SCAN single point, 2 runs (144 atoms, 27 k-points, spin-polarised, cell with vacuum): 16 to 19 min each on 32 vCPUs (AMD EPYC).", "r²SCAN single point with band energies (144 atoms, 27 k-points, bands at 11 k-points, spin-polarised, cell with vacuum): 23 min on 32 vCPUs (Intel Xeon).", "Together these used 64 vCPU-hours.", "These runs were for 4 cuts of its faces together."]}}